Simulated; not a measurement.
{"formula": "Na5SrNbP4", "space_group": "Cc", "property": "effective masses", "method": {"name": "r²SCAN without spin–orbit coupling or phonons, as the bare bands' conductivity masses, averaged over each edge's carriers at 300 K", "program": "The DFT code and BoltzTraP2 26.3.1", "known_error": "We have no test on bands as narrow as its holes', whose masses depend strongly on the functional, and whose real carriers often hop as small polarons, while in our tests the electrons' masses of 12 semiconductors were 8% off HSE06's."}, "notes": ["A carrier's mass is the harmonic mean over directions.", "The distance to the next band is the least at one k-point, among the states within 0.1 eV of the edge.", "Coordinates of k are in the reciprocal axes of the conventional cell.", "The remaining notes are on the crystal's structure and ground state.", "The gap in r²SCAN is typically 20 to 30% too narrow, by our tests."], "structure": {"cell": {"a": 9.303, "b": 16.09, "c": 7.354, "beta": 90.26}, "sites": [["Na", "4a", 0, 0.0328, 0], ["Na", "4a", 0.0121, 0.361, 0.3366], ["Na", "4a", 0.2282, 0.4312, 0.8163], ["Na", "4a", 0.288, 0.0708, 0.3445], ["Na", "4a", 0.3035, 0.2681, 0.5011], ["Sr", "4a", 0.2091, 0.2354, 0.0066], ["Nb", "4a", 0.0093, 0.1646, 0.6123], ["P", "4a", 0.004, 0.1686, 0.2873], ["P", "4a", 0.0045, 0.3071, 0.7177], ["P", "4a", 0.2187, 0.0962, 0.7229], ["P", "4a", 0.2937, 0.4031, 0.2088]], "relaxed_in": "r²SCAN", "starting_structure": "a calculated one from the Materials Project"}, "values": {"electron_mass_mₑ": 0.99, "electron_masses_by_direction_mₑ": {"at 14° from [101]": 0.6, "along b": 1.1, "along [10−1]": 2.4}, "electron_density_of_states_mass_mₑ": 1.0, "effective_density_of_conduction_states_at_300_K_per_cm3": 2.5e+19, "conduction_bottom_at": "Γ", "distance_to_the_next_conduction_band_eV": 0.4, "hole_mass_mₑ": 5.5, "hole_masses_by_direction_mₑ": {"at 3° from the normal to the ab plane": 3.3, "along b": 6.2, "at 3° from a": 12}, "hole_density_of_states_mass_mₑ": 10, "effective_density_of_valence_states_at_300_K_per_cm3": 8.2e+20, "valence_top_at": "near k = (0.33, 0.35, 0.42)", "distance_to_the_next_valence_band_eV": 0.0}, "ground_state": {"method": "r²SCAN", "program": "dft", "energy_above_hull_meV_per_atom": 0, "magnetic_order": "none"}, "run_times": {"this_property": ["r²SCAN single point with band energies, 6 runs (22 atoms, 3×3×3 k-mesh): from 11 s (bands at 32 k-points) to 1.7 min (bands at 320 k-points) on 16 vCPUs, summing to 4.9 min.", "r²SCAN single point with band energies (22 atoms, 3×3×3 k-mesh, bands at 1 k-point): 48 s on 4 vCPUs (Intel Xeon).", "BoltzTraP2, band interpolation and Boltzmann transport (22 atoms, 10 bands, 563 irreducible k-points): 11 s on 4 vCPUs (AMD EPYC).", "Together these used 82 vCPU-minutes."]}}